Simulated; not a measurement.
{"formula": "Li5CeTe4", "space_group": "Immm", "property": "orbital make-up of the electronic states", "method": {"name": "r²SCAN+rVV10, with Löwdin's projections of the states", "program": "our DFT code", "known_error": "In our tests on 61 crystals, our DFT code and VASP agreed within 0.05 eV on a centre and 1 point on a share nine times in ten, but another choice of orbitals often changes a share by 10 to 60% of itself, and typically moves a centre by 0.1 eV, or by 0.3 for an early metal's d and 0.7 for a metal's p."}, "notes": ["Our DFT code projects the states on free atoms' orbitals, made orthogonal by Löwdin's method, and our own script averages over energy, so counts and shares are approximate.", "A shell's centre is the mean energy of the middle 80% of its filled states, over all its element's atoms, and its marks are the means around their 10% and 90% points. Its count includes its share of the bonds, so a formally empty shell has one too.", "Energies are from the valence-band top, and states are counted down to −12 eV, or −17 for Ce 5d, Te 5s and Te 5p. A shell may have gaps between its marks, so its centre is a mean and needn't be a level. Weight in a distant band can pull a mark far out, and the centre too.", "The shares of the highest filled and the lowest empty state are means over any states that are degenerate with them. Those within 0.3 eV can differ, since a flatter band nearby can outweigh that state.", "The rest of the states lies in shells that aren't named, such as most elements' outer s, or in no orbital, as between the atoms. Most metals' empty p shells aren't projected on, so their neighbours' counts and shares take in part of that weight.", "The d shell of Ce is wide enough to take in part of the neighbours' states, so its weight in the filled states can be too high.", "These states are calculated without spin–orbit coupling, which would split Ce 4f and Te 5p.", "The remaining notes are on the crystal's structure and ground state.", "r²SCAN leaves the 4f electron of trivalent Ce at the Fermi level, which can make an insulator a metal. A partly filled 4f shell has several states in r²SCAN, and a calculation can end in one that is up to 0.1 eV per atom above the lowest.", "r²SCAN+rVV10 can choose the wrong magnetic order, or give one to a crystal that really has none."], "caution": "The crystal's structure or ground state is in some doubt; see the notes after the results.", "values": {"filled_shells": {"Ce 5d": {"electrons_per_atom": 1.9, "centre_eV": null, "lower_mark_eV": null, "upper_mark_eV": -1.6}, "Ce 4f": {"electrons_per_atom": 1.3, "centre_eV": -0.17, "lower_mark_eV": -1.6, "upper_mark_eV": 0.0}, "Te 5s": {"electrons_per_atom": 1.7, "centre_eV": -10.76, "lower_mark_eV": -11.1, "upper_mark_eV": -10.3}, "Te 5p": {"electrons_per_atom": 5.0, "centre_eV": -2.35, "lower_mark_eV": -3.4, "upper_mark_eV": -1.3}}, "shares_within_0.3_eV_of_the_valence_band_top_percent": {"Ce 4f": 99}, "shares_within_0.3_eV_of_the_conduction_band_bottom_percent": {"Ce 4f": 92, "Te 5p": 3, "Ce 5d": 2, "the rest": 2}, "shares_of_the_highest_filled_state_percent": {"Ce 4f": 99}, "shares_of_the_lowest_empty_state_percent": {"Ce 4f": 92, "Ce 5d": 4, "Te 5p": 1, "the rest": 2}}, "structure": {"cell": {"a": 4.484, "b": 8.185, "c": 14.897}, "sites": [["Li", "2a", 0, 0, 0], ["Li", "8l", 0, 0.2007, 0.3181], ["Ce", "2d", 0.5, 0, 0.5], ["Te", "4h", 0, 0.2698, 0.5], ["Te", "4j", 0.5, 0, 0.2809]], "relaxed_in": "r²SCAN+rVV10", "starting_structure": "a calculated one from the Alexandria database"}, "ground_state": {"method": "r²SCAN+rVV10", "program": "our DFT code", "energy_above_hull_meV_per_atom": 49, "magnetic_order": "antiferromagnetic"}, "notes_on_the_results": {"notes": ["Part of Ce 5d lies far down, among the s bands, which pull its lower mark down to −9.1 eV, and can pull its centre too, which comes out at −3.10 eV, so neither is given as a value.", "The remaining notes are on the crystal's structure and ground state.", "Beside the open 4f shell of trivalent Ce, the gap in r²SCAN+rVV10 usually opens at the 4f levels, and one of this size was typically a third of HSE06's in our tests."]}, "run_times": {"this_property": ["Our DFT code, r²SCAN+rVV10 single point with density of states (20 atoms, 4×4×4 k-mesh, 448-point k-mesh for the density of states, spin-polarised): 3.8 min on 16 vCPUs (Intel Xeon)."]}}